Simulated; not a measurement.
{"formula": "HfZr3Se8", "space_group": "R-3m", "property": "large polarons", "method": {"name": "r²SCAN+rVV10, by Fröhlich's model and Feynman's solution of it, from the band masses, the Born charges and the vibrations at Γ, with the response to a field in r²SCAN", "program": "dft", "known_error": "In our tests on six simple semiconductors and halides, the electrons' coupling lay within 20% of the value that follows from measurements in five (listed by Devreese, arXiv:cond-mat/0004497) and was half of it in CuCl (whose measured phonon we took from memory), and holes, edges of d or f bands and compounds of Pb, Bi or Po weren't tested."}, "notes": ["Spin–orbit coupling is left out. Where an edge is made of the levels of Hf or Se, other than s levels, it can change that carrier's mass severalfold, and the other values change with the mass.", "Masses are in electron masses, at the polar phonons' energy from each band edge, and α is the Fröhlich coupling. The model leaves out short-range forces, which can trap a carrier whatever its α.", "Here k is in the reciprocal vectors of the cell that is given.", "The remaining notes are on the crystal's structure and ground state.", "With spin–orbit coupling a gap in r²SCAN+rVV10 is usually too narrow, so it needn't be nearer the real one than the gap without."], "caution": "Some of these results are doubtful; see the notes after them.", "structure": {"cell": {"a": 7.564, "c": 19.052}, "sites": [["Hf", "3a", 0, 0, 0], ["Zr", "9e", 0.5, 0, 0], ["Se", "6c", 0, 0, 0.251], ["Se", "18h", 0.1653, 0.8347, 0.082]], "relaxed_in": "r²SCAN+rVV10", "starting_structure": "a calculated one from the Alexandria database"}, "values": {"electron_frohlich_coupling": 1.16, "electron_polaron_binding_meV": 30, "electron_polaron_mass_m_e": 0.65, "hole_frohlich_coupling": 1.06, "hole_polaron_binding_meV": 27, "hole_polaron_mass_m_e": 0.44, "mean_longitudinal_polar_phonon_meV": 26}, "ground_state": {"method": "r²SCAN+rVV10", "program": "dft", "energy_above_hull_meV_per_atom": 10, "magnetic_order": "none"}, "notes_on_the_results": {"notes": ["ε∞ is 9.83 and ε₀ is 37.9, and 1/ε∞ − 1/ε₀, as a mean over directions, is 0.0721. The longitudinal polar modes that screen most lie between 21 and 31 meV.", "Electrons, at Γ: the conductivity mass is 0.52, and α uses ⟨√m⟩² = 0.48, over 3 bands. Summed over the polar modes, α is 1.16, and with a mean phonon of 26 meV the length √(ħ/2mω) is 17.4 Å. The polaron is bound by 30.5 meV, and its mass is 0.65. By direction and band, the masses run from about 0.25 to 1.0 or more, so one mass stands for them only roughly.", "Holes, at Γ: the conductivity mass is 0.34, and α uses ⟨√m⟩² = 0.40, over 2 bands. Summed over the polar modes, α is 1.06, and with a mean phonon of 25 meV the length √(ħ/2mω) is 19.4 Å. The polaron is bound by 27.2 meV, and its mass is 0.44. With the band's anisotropy, the coupling adds to the polaron's mass, to first order, as α = 1.34 would in a round band. By direction and band, the masses run from about 0.14 to 3.3 or more, so one mass stands for them only roughly. Another valley at a point near k = (0.1, 0.1, 0), 0.09 eV further from the gap, is left out.", "Each band within 0.12 eV of an edge is calculated out to 0.4 Å⁻¹ from it, and interpolated smoothly between the calculated directions. The conductivity mass is from the carriers' mean squared speed in those bands, by Boltzmann's weights. Their kT is set to two fifths of the phonons' energy, so that a parabolic band's current would be carried at that energy.", "For the coupling and the range of masses, a band is taken as a parabola in each direction, which understates α and the polaron's mass where it flattens further out. Where it doesn't reach the phonons' energy, the parabola is fitted where it comes nearest to that, and is rough. In the coupling, a split-off band counts by its Boltzmann factor at 300 K, or is left out if it's over 0.04 eV away and flat in some direction. A polaron's mass is the conductivity mass times the factor that Feynman's whole solution gives for the ellipsoid that best fits its band.", "With so narrow a calculated gap, ε∞ and a light band's mass can be far off, and the polarons' values with them.", "The remaining notes are on the crystal's structure and ground state.", "The crystal's relaxation began in space group C2/m with 12 atoms in the primitive cell, and ended within 0.03 Å of the higher symmetry of space group R-3m.", "At its size, the gap in r²SCAN+rVV10 is typically 20 to 40% too narrow, by our tests, and can be under half the real one."]}, "run_times": {"this_property": ["r²SCAN+rVV10 finite-difference Γ-point phonons with their ground state (12 atoms, 5×5×5 k-mesh): 5.4 min on 16 vCPUs (Intel Xeon).", "r²SCAN DFPT permittivity and Born charges with their ground state (12 atoms, 5×5×5 k-mesh, 7×7×7 k-mesh for the density and further k-points of its own for the field's response): 11 min on 16 vCPUs (Intel Xeon).", "r²SCAN+rVV10 single point with band energies, 4 runs (12 atoms, 4×4×4 k-mesh): from 7 s (bands at 23 k-points) to 26 s (bands at 105 k-points) on 16 vCPUs (Intel Xeon), summing to 56 s.", "Together these used 4.6 vCPU-hours."]}}